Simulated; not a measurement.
{"material": "amorphous Sb₃₁Te₆₉", "nominal_atomic_percent": {"Sb": 31.0, "Te": 69.0}, "how_its_cells_were_made": "A learned potential (a NEP) cooled 6 melts of about 100 atoms (starting temperature 1200 K) at 0.7 to 6.3 K/ps, under 0.3 GPa, and another, PET-MAD, annealed them. VASP, in r²SCAN+rVV10 without spin, then relaxed each glass's atoms and volume at 0 K. The melts were cooled under a load, which was chosen to bring six trial glasses near their measured densities. So fast a quench leaves more disorder than a real glass has, and the composition may really crystallise or unmix.", "cell": "Number 5 of 6. One cell's values scatter about the glass's.", "atoms_in_the_cell": {"Sb": 30, "Te": 67}, "structure": {"method": "A learned potential's quench, last relaxed in r²SCAN+rVV10 by our DFT code.", "cubic_cell_side_angstrom": 15.134, "positions_angstrom": {"Sb": [[14.5, 4.97, 14.84], [0.61, 12.5, 1.67], [6.97, 6.29, 4.01], [9.17, 10.69, 11.32], [1.01, 12.94, 6.72], [5.1, 10.06, 8.48], [4.43, 12.98, 14.58], [0.27, 0.81, 15.05], [4.9, 7.69, 14.83], [11.68, 8.44, 13.39], [3.98, 9.6, 1.92], [1.27, 1.18, 4.07], [11.57, 2.33, 5.32], [9.12, 14.54, 4.24], [15.02, 8.82, 0.25], [13.05, 1.74, 11.67], [0.36, 3.31, 11.05], [6.52, 4.93, 7.72], [8.11, 10.7, 4.2], [11.83, 7.06, 8.02], [2.91, 2.33, 7.49], [1.67, 6.92, 11.74], [12.03, 12.15, 5.76], [4.27, 9.49, 11.25], [7.16, 13.84, 7.88], [4.12, 2.98, 1.15], [7.19, 2.14, 10.37], [7.87, 8.94, 0.4], [9.43, 2.31, 1.96], [0.88, 10.82, 3.99]], "Te": [[1.94, 1.04, 9.86], [8.38, 10.99, 8.58], [8.11, 7.88, 11.19], [9.12, 8.24, 2.84], [4.38, 6.21, 9.07], [2.37, 9.47, 7.86], [14.04, 6.01, 11.97], [0.69, 14.09, 12.88], [5.56, 5.41, 11.52], [5.8, 1.99, 3.25], [5.91, 11.07, 12.96], [13.4, 11.09, 0.97], [9.37, 6.7, 13.35], [2.32, 4.16, 3.2], [3.18, 7.41, 6.08], [10.33, 5.99, 5.83], [4.71, 2.76, 11.68], [5.23, 8.57, 4.5], [3.22, 0.03, 5.87], [10.36, 14.46, 6.79], [12.1, 14.38, 14.7], [10.32, 4.99, 1.97], [15.03, 3.32, 2.12], [12.34, 4.86, 3.97], [13.82, 11.59, 8.02], [10.25, 12.14, 3.05], [6.03, 5.57, 1.2], [3.38, 14.42, 12.4], [11.33, 4.0, 12.12], [12.57, 2.95, 14.66], [6.6, 13.42, 5.03], [8.5, 2.7, 13.58], [6.83, 15.06, 1.56], [11.07, 13.19, 10.91], [2.04, 11.17, 10.77], [8.79, 2.62, 4.75], [11.64, 9.52, 10.7], [14.49, 14.1, 4.63], [11.8, 0.93, 2.81], [12.86, 7.06, 1.01], [2.77, 0.28, 1.28], [6.6, 11.2, 1.69], [10.03, 4.95, 9.61], [7.8, 7.29, 6.9], [2.3, 11.06, 14.89], [4.57, 12.82, 8.65], [5.98, 1.4, 7.84], [0.14, 2.46, 6.45], [3.47, 11.83, 4.12], [1.57, 2.92, 13.58], [7.52, 14.57, 11.03], [14.03, 8.26, 6.38], [10.11, 2.42, 8.48], [1.27, 8.28, 2.72], [14.98, 5.33, 5.91], [10.05, 10.55, 14.54], [6.17, 1.36, 14.34], [9.9, 0.05, 12.6], [14.15, 5.43, 8.59], [12.66, 12.28, 13.03], [12.48, 9.41, 4.42], [2.24, 6.64, 14.55], [5.02, 4.42, 5.35], [15.07, 14.13, 9.06], [12.62, 1.12, 8.89], [0.15, 9.23, 11.59], [10.3, 10.0, 6.6]]}}, "density": {"method": "The volume that VASP's r²SCAN+rVV10 gave after the learned potential's quench.", "known_error": "It was about 4% under the measured density in 32 chalcogenide glasses and films.", "g_per_cm3": 5.85}, "thermal_conductivity": {"method": "Calculated by the harmonic theory of Allen and Feldman, in r²SCAN+rVV10 without spin, by our plane-wave PAW DFT code. That relaxed the cell's atoms again at its volume, to 0.003 eV/Å, and found its force constants by perturbation theory, at 300 eV and Γ. They were interpolated to 4×4×4 wavevectors. The long-ranged forces of the Born charges are left out in this cell, where the filled and empty levels at that k-point, which may be a defect's, lie within 0.5 eV, and the levels there are smeared by 0.05 eV. A mode's diffusivity sums its couplings to the others by the heat flux, and we gave that sum's delta function a Gaussian's standard deviation of 0.27 meV, which is four spacings of the lower half of the modes. The modes have Bose–Einstein statistics, and the structure is frozen at every temperature. Anharmonicity, the long free paths of sound waves, any electrons' heat and a film's interfaces are left out.", "known_error": "It usually reads low, and it failed its check on changes. For about 35 chalcogenide glasses and films at room temperature, it gave a median of about 0.75 of the measured value, and 0.6 to 1.15 for eight in ten. Most bulk selenides read about 0.7, as did Ge₂Sb₂Te₅, the best-measured film, while one laboratory's films and two Te-rich glasses mostly read high. It followed the changes among bulk Ge–Ga–Se glasses, but among like tellurides it did worse than assuming none. Other temperatures are unchecked, and many such glasses soften or crystallise below 600 K.", "at_300_k_w_per_m_k": 0.15, "along_x_y_and_z_at_300_k_w_per_m_k": [0.142, 0.156, 0.152], "by_temperature_w_per_m_k": {"100 K": 0.141, "150 K": 0.146, "200 K": 0.148, "250 K": 0.149, "300 K": 0.15, "400 K": 0.151, "500 K": 0.151, "600 K": 0.151}}, "notes_on_the_results": {"remarks": ["5 of the 6 melts showed Bragg peaks at first, and ended amorphous only when cooled again, faster."]}, "run_times": ["r²SCAN+rVV10 relaxation, perturbation theory and Allen–Feldman sums in our DFT code (97 atoms): 2,864 s on 16 vCPUs (AMD EPYC)."]}